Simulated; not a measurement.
{"formula": "Sc5RuGa4", "space_group": "P4/mmm", "property": "surface energy and work function", "of": {"face": "(1 0 1)", "termination": "ScGa, with ScGa at 0.66 Å and ScRu at 1.30 Å beneath it as cut"}, "method": {"name": "r²SCAN on a slab", "program": "dft"}, "notes": ["The cut breaks 28.5 Sc–Ga (2.87 to 2.90 Å), 10.7 Sc–Sc (3.01 to 3.29 Å), 7.1 Ga–Ga (3.29 Å) and 7.1 Sc–Ru (2.77 Å) bonds per nm², for the two new faces together.", "The slab is bare and stoichiometric. A learned potential (PET-OMat) chose its cut and starting positions, from which r²SCAN relaxed it."], "caution": "Some of these results are doubtful; see the notes after them.", "values": {"surface_energy_J_per_m2": null, "work_function_eV": null}, "structure": {"cell": {"a": 3.294, "c": 16.748}, "sites": [["Sc", "1a", 0, 0, 0], ["Sc", "2g", 0, 0, 0.2065], ["Sc", "2g", 0, 0, 0.4102], ["Ru", "1d", 0.5, 0.5, 0.5], ["Ga", "2h", 0.5, 0.5, 0.1036], ["Ga", "2h", 0.5, 0.5, 0.31]], "relaxed_in": "r²SCAN", "starting_structure": "a calculated one from the Alexandria database", "slab": {"atoms": 40, "thickness_A": 12.9, "surface_cell": {"a": 3.29, "b": 17.07, "gamma": 90.0}}}, "ground_state": {"method": "r²SCAN", "program": "dft", "energy_above_hull_meV_per_atom": 20, "magnetic_order": "none"}, "notes_on_the_results": {"notes": ["More than 3.5 Å below the face, neighbouring atoms move 0.5 Å against each other as the slab relaxes, so it may no longer be a piece of this crystal. So its figures are unreliable, and none is given as a value."], "on_the_method": {"known_error": "None applies, since it gives no value."}}, "run_times": {"this_property": ["The learned potential PET-OMat, first guess at the structure, which DFT may not use (10 atoms): 7 s on 4 vCPUs (AMD EPYC).", "The learned potential PET-OMat, screening and relaxations of candidate slabs, 3 runs (at most 112 atoms): from 26 s (1 face) to 2.8 min (15 faces) on 16 vCPUs, summing to 4.2 min.", "r²SCAN relaxation in a fixed cell, 3 runs (cell with vacuum): from 16 s (10 atoms, 121 k-points, 4 steps) to 3.2 min (40 atoms, 33 k-points, 14 steps) on 16 vCPUs (Intel Xeon), summing to 6.2 min.", "r²SCAN single point (10 atoms, 289 k-points, cell with vacuum): 58 s on 4 vCPUs (Intel Xeon).", "r²SCAN single point, 5 runs: from 17 s (10 atoms, 1,156 k-points) to 2.0 min (40 atoms, 68 k-points, cell with vacuum) on 16 vCPUs (Intel Xeon), summing to 4.9 min.", "Together these used 4.2 vCPU-hours.", "These runs were for 3 cuts of its faces together."]}}